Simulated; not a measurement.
{"formula": "WMoSe2S2", "space_group": "P-6m2", "property": "point defect", "of": {"defect": "Dy on W's site"}, "method": {"name": "HSE06 supercell at one k-point, with the atoms held where r²SCAN+rVV10 left them after a search in PBEsol, and corrected for its size, with the 4f electrons of Dy held in the core, as many as Dy³⁺ has", "program": "VASP 6.6.1, with our DFT code for the band gap and the permittivities, and pydefect 0.10.1 for the correction", "known_error": "This sort of defect wasn't checked systematically, but donors' levels deeper than 0.1 eV were 0.3 eV from measured ones on average, and anion vacancies' 0.5 eV; any level at which the 4f shell of Dy gains or loses an electron is missing, and so is any charge that needs one."}, "notes": ["Charges from +1 to −1 were calculated, in a supercell of 54 atoms whose images lie 9.7 Å apart. There, at one mean-value k-point, away from Γ, VASP relaxed nine defect structures with PBEsol, and then, with r²SCAN+rVV10, the best at each charge that the defect held. A relaxation stops, often at its first step in the second functional, once it is predicted to gain under 4 meV more in the first or 8 meV in the second, and that gain is counted. One that runs out of steps may have up to 50 meV left. The size correction (after Kumagai and Oba) uses a static permittivity of 6.1 to 14.9 by axis.", "The 4f electrons of Dy are held in the core, so any band edge, level or trapping that they would bring is left out.", "No charge more negative than −1 was calculated, though it may reach one, so a level may be missing. This Dy has three valence electrons fewer than the W that it replaces, so the defect could take electrons as far as a charge of −3, and may well have further acceptor levels. Only the nearest neighbours are listed, so longer bonds may be left out.", "A shallow level's depth isn't the hybrid's own, since the model takes its mass and permittivity from the study in r²SCAN."], "caution": "Some of these results are doubtful; see the notes after them.", "structure": {"cell": {"a": 3.232, "c": 12.814}, "sites": [["W", "1a", 0, 0, 0], ["Mo", "1d", "1/3", "2/3", 0.5], ["Se", "2g", 0, 0, 0.3687], ["S", "2h", "1/3", "2/3", 0.1204]], "relaxed_in": "r²SCAN+rVV10", "starting_structure": "a calculated one from the Alexandria database"}, "values": {"host_band_gap_eV": 1.25, "stable_charges": [0, -1], "further_charges_may_be_stable": true, "transition_levels": [{"charges": "0/-1", "above_valence_band_eV": 0.09, "below_conduction_band_eV": 1.17, "kind": "shallow acceptor"}]}, "ground_state": {"method": "r²SCAN+rVV10", "program": "our DFT code", "energy_above_hull_meV_per_atom": 13, "magnetic_order": "none"}, "notes_on_the_results": {"notes": ["VASP then ran HSE06 on two of the defect's structures and on the perfect cell, with the atoms held. Those are the states that were stable in r²SCAN or might become so, and the hybrid hasn't tested any other charge. The valence-band top is the perfect cell's highest level, moved by r²SCAN's step from its k-point to the true top, and the gap of 1.3 eV is HSE06's by our DFT code. These values leave out spin–orbit coupling, which narrows the ground state's gap by 0.04 eV.", "As the Fermi level rises through the gap, the defect's charge goes from 0 to −1. (0/−1) is shallow: no deeper state of its hole was found, and a hydrogen-like model with a calculated band mass of 0.78 free-electron masses binds it by roughly 0.086 eV. No positive state was found to be stable in the gap.", "Counting from the valence-band top, the study from r²SCAN+rVV10's energies, in the same gap, has (0/−1) shallow, about 0.086 eV from the valence-band top by a hydrogen-like model. Not all of that study's levels are settled.", "At a charge of −1, it has 6 S at 2.60 Å, where W had 6 S at 2.42 Å.", "The remaining notes are on the crystal's structure and ground state.", "At its size, the gap in r²SCAN+rVV10 is typically 20 to 40% too narrow, by our tests, and can be under half the real one."]}, "run_times": {"this_property": ["Our DFT code, r²SCAN single point, 2 runs (6 atoms): 3 s (98 k-points) and 6 s (432 k-points) on 4 vCPUs (AMD EPYC).", "Our DFT code, r²SCAN single point with band energies, 3 runs (6 atoms): from 6 s (300 k-points, bands at 12 k-points) to 20 s (300 k-points, bands at 124 k-points) on 4 vCPUs, summing to 35 s.", "Our DFT code, HSE06 single point with band energies (6 atoms, 243 k-points, bands at 2 k-points): 54 s on 16 vCPUs (Intel Xeon).", "Our DFT code, HSE06 single point (6 atoms, 243 k-points): 59 s on 16 vCPUs (AMD EPYC).", "Our DFT code, r²SCAN DFPT Γ-point phonons, permittivity and Born charges with their ground state (6 atoms, 300 k-points, further k-points of its own for the field's response): 19 s on 16 vCPUs (AMD EPYC).", "pydefect, finite-size charge corrections, 10 runs: 2 to 3 s each on 4 vCPUs, summing to 25 s.", "Its runs, timed or not, include those on the perfect crystal, and the semilocal search for the defect's structures."]}}